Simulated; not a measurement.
{"formula": "FeRhTeO6", "space_group": "P4_2nm", "property": "magnetic ground state among collinear orders", "method": {"name": "r²SCAN+U (U = 2.5 eV on Fe)", "program": "dft", "known_error": "On oxides and halides with a U in our tests, it told rightly whether a magnet has a net moment or is an antiferromagnet in 158 of 184, missed measured ordered moments by 0.3 μB on average, and gave an order to 10 of 11 that really have none. Its competing phases and elements may have used one too. Put on one zero, their energies agreed within 0.13 meV per atom in nine of ten, but about one magnetic run in fifty ended in another state."}, "notes": ["The moments are spins alone, and a site's is that within a sphere whose radius is about 0.4 of its atom's shortest bond.", "A label such as O1 counts that element's sites, in the structure's order.", "The values with spin–orbit coupling rest on a further run, with no atom moved and the spins started along c. All the others leave it out.", "In our tests on oxides, the gap in r²SCAN with a U missed measured ones by 0.5 eV on average, and was about as often too wide as too narrow."], "caution": "Some of these results are doubtful; see the notes after them.", "structure": {"cell": {"a": 4.616, "c": 9.185}, "sites": [["Fe", "2a", 0, 0, 0], ["Rh", "2a", 0, 0, 0.33], ["Te", "2a", 0, 0, 0.6652], ["O", "4c", 0.1901, 0.1901, 0.8272], ["O", "4c", 0.1917, 0.1917, 0.503], ["O", "4c", 0.2019, 0.2019, 0.1613]], "relaxed_in": "r²SCAN+U (U = 2.5 eV on Fe)", "starting_structure": "a calculated one from the Alexandria database"}, "values": {"magnetic_order": "antiferromagnetic", "kind_of_order_is_decided_in_this_method": true, "net_moment_μB_per_formula_unit": 0.0, "site_moments_μB": {"Fe": [3.98, -3.98], "O1": [0.08, -0.08], "O2": [0.06, -0.06], "O3": [0.08, -0.08]}, "with_spin_orbit": {"sizes_of_spin_moments_μB": {"Fe": 3.98}}, "without_it_on_the_same_k_points": {"sizes_of_spin_moments_μB": {"Fe": 3.98}}, "list_of_orders": [{"order": "the ground state's order (spins opposed in half of the Fe–Fe pairs at 4.62 Å and half at 5.63 Å)", "energy_meV_per_magnetic_atom": -17.8}, {"order": "spins opposed in all of the Fe–Fe pairs at 4.62 Å and half at 5.63 Å", "energy_meV_per_magnetic_atom": -9.9}, {"order": "spins opposed in none of the Fe–Fe pairs at 4.62 Å and all at 5.63 Å", "energy_meV_per_magnetic_atom": -6.2}, {"order": "spins opposed in none of the Fe–Fe pairs at 4.62 Å and half at 5.63 Å", "energy_meV_per_magnetic_atom": -3.1}, {"order": "parallel spins", "energy_meV_per_magnetic_atom": 0}]}, "ground_state": {"method": "r²SCAN+U", "program": "dft", "energy_above_hull_meV_per_atom": 0}, "notes_on_the_results": {"notes": ["By their coarse meshes of k-points, the list's energies can be several meV off.", "Spins are opposed in half of the Fe–Fe pairs at 4.62 Å and in half at 5.63 Å. The spins form (100) layers 2.3 Å apart, two up and two down.", "This is the lowest state found from eight collinear starts. The list's distances and energies, per Fe, are from rougher runs with fewer k-points, on the structure relaxed from parallel spins. With the full k-points, and relaxed only where that promised a gain, this state lies 17.8 meV per Fe below parallel spins. Relaxing this order promised next to no gain, so its structure is the one to which the parallel start relaxed. The list leaves out further states, from −4.3 up."]}}